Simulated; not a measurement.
{"formula": "LaNpF6", "space_group": "Imm2", "property": "refractive index and optical absorption", "method": {"name": "r²SCAN by independent particles, moved to HSE06's gap, without excitons, local fields, phonons or spin–orbit coupling", "program": "dft", "known_error": "We have no test on magnets, and in our tests on 54 other crystals with direct gaps over 1.2 eV, it missed the refractive index measured below the gap by 3% on average."}, "notes": ["Spin–orbit coupling, which is left out, splits a partly filled f shell, and may change the gap and this spectrum markedly.", "The onsets share the error of HSE06's gap. We have no test on such magnets, and in our tests on four magnetic dioxides of actinides HSE06 missed the measured gap by 0.3 eV on average.", "Coordinates of k are in the reciprocal axes of the conventional cell.", "The remaining notes are on the crystal's structure and ground state.", "A partly filled 5f shell has several states in r²SCAN, and a calculation can end in one that is up to 0.1 eV per atom above the lowest, with another gap and another ranking of the magnetic orders. An order of the 5f electrons can distort a crystal far more here than it really does: in our tests it strained a cubic one by 3.5%.", "The ground state's moments on neptunium are the spins alone, without the orbital moments that spin–orbit coupling brings. The real moments on neptunium, and their order, may be quite different, or they may vanish.", "r²SCAN puts the filled 5f levels of neptunium too high and the empty ones too low, so the real gap may be much wider than r²SCAN's, as it was by 1.5 to 2 eV in our tests of three dioxides.", "With spin–orbit coupling a gap in r²SCAN is usually too narrow, so it needn't be nearer the real one than the gap without.", "r²SCAN can choose the wrong magnetic order, or give one to a crystal that really has none."], "caution": "The crystal's structure or ground state is in some doubt; see the notes after the results.", "values": {"refractive_index_at_long_wavelengths": 1.65, "electronic_permittivity": 2.72, "refractive_index_at_589_nm": 1.66, "refractive_index_at_589_nm_by_polarisation": {"along a": 1.67, "along b": 1.67, "along c": 1.66}, "birefringence_at_long_wavelengths": 0.01, "birefringence_at_589_nm": 0.011, "abbe_number": 67, "onset_of_direct_absorption_at_1_per_μm_eV": 4.22, "onset_above_band_gap_eV": 0.1, "onset_of_direct_absorption_at_10_per_μm_eV": 6.26, "direct_absorption_at_589_nm_per_μm": 0, "efficiency_of_an_ideal_solar_cell_0.5_μm_thick_by_direct_absorption_percent": 0.0}, "structure": {"cell": {"a": 4.104, "b": 14.636, "c": 7.21}, "sites": [["La", "2a", 0, 0, 0], ["La", "2b", 0, 0.5, 0.002], ["Np", "4d", 0, 0.2457, 0.3424], ["F", "2a", 0, 0, 0.674], ["F", "2b", 0, 0.5, 0.6665], ["F", "4d", 0, 0.0825, 0.3473], ["F", "4d", 0, 0.1653, 0.0327], ["F", "4d", 0, 0.2248, 0.6754], ["F", "4d", 0, 0.3327, 0.971], ["F", "4d", 0, 0.4117, 0.3321]], "relaxed_in": "r²SCAN", "starting_structure": "a calculated one, made by putting other elements into a structure from the Materials Project or the Crystallography Open Database and relaxing it with the learned potential PET-OMat"}, "ground_state": {"method": "r²SCAN", "program": "dft", "energy_above_hull_meV_per_atom": 25, "magnetic_order": "ferromagnetic", "kind_of_order_is_decided_in_this_method": false}, "notes_on_the_results": {"notes": ["Every transition is moved up by 2.04 eV, which makes the least direct gap 4.12 eV, as in HSE06. That is also its band gap.", "The transition across r²SCAN's least direct gap, at the zone-boundary point k = (0.5, 0, 0.5), is forbidden or nearly so: its Kane energy 2|p|²/m is under 0.01 eV. No transition at that point up to 3.0 eV higher has a mean Kane energy of 1 eV.", "The polarisations' onsets lie close together: their spread, from where one reaches 1 per μm to where all do, is 0.07 eV.", "Up to 11 eV, the mean ε₂, smoothed by 0.1 eV, has peaks of 0.26 at 4.4 eV, 0.57 at 6.4 eV, 0.57 at 7.3 eV and 1.4 at 9.6 eV.", "In a magnet one shift for all transitions is crude, and those within an ion's own shell, which colour many such crystals, are missing. With Np, spin–orbit coupling could lower the edge by anything from almost nothing to about 1.2 eV, and no value from this spectrum is corrected for that. If p, d or f levels of Np form a band edge, spin–orbit coupling mixes them, which can brighten a weak or forbidden transition, though not one that parity forbids. r²SCAN misplaces the f levels of La and Np, so the transitions from or to them are unreliable.", "The remaining notes are on the crystal's structure and ground state.", "The crystal's relaxation began in space group Amm2 with 8 atoms in the primitive cell, and didn't keep that symmetry.", "The magnetic order is undecided, since an order that lay near or below parallel spins in rougher runs has no final run on this structure."]}, "run_times": {"this_property": ["HSE06 single point with band energies, 2 runs (16 atoms, 45 k-points, bands at 11 k-points, spin-polarised): 13 to 16 min each on 16 vCPUs (Intel Xeon).", "PBEsol+U single point, 2 runs (16 atoms, 12 k-points, spin-polarised): 22 to 56 s each on 4 vCPUs (Intel Xeon).", "PBEsol+U search for the lowest filling of the orbitals (16 atoms, 12 k-points, spin-polarised, light settings): 92 s on 4 vCPUs (Intel Xeon).", "r²SCAN single point with independent-particle optics, 2 runs (16 atoms, 225 k-points, spin-polarised): 6.7 min (1 k-point for the optics, 71 empty bands) and 20 min (96 empty bands, k·p interpolation between the k-points) on 16 vCPUs (Intel Xeon).", "Together these used 15 vCPU-hours."]}}